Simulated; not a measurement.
{"formula": "TiV3C2As2", "space_group": "P3m1", "property": "Bader charges", "method": {"name": "r²SCAN, with Bader's analysis of the density", "program": "our DFT code", "known_error": "In our tests on over 100 crystals, our DFT code's and VASP's mean charges of an element differed by 0.01 e in the median, and by about 0.3 e at most, in perchlorates, where our DFT code's match a calculation with all the electrons."}, "notes": ["Sites are numbered by element in the order of the structure's list, and are given only where an element's atoms differ by 0.05 e or more.", "A Bader charge is not an oxidation state: in a salt it's usually smaller, and in an alloy it also counts how the atoms share the space.", "Our own script averages the atoms' charges, and gives any maximum of the density on a bond between two like atoms of a non-metal or metalloid to those atoms.", "Electrons between the atoms, as in an electride, count as an atom's unless the density has a maximum there."], "values": {"mean_charges_e": {"Ti": 1.57, "V": 1.36, "C": -1.82, "As": -0.99}, "charges_of_unlike_sites_e": {"C1": -1.76, "C2": -1.88, "As1": -0.95, "As2": -1.04}, "mean_basin_volumes_Å3": {"Ti": 8.8, "V": 8.7, "C": 11.8, "As": 19.1}}, "structure": {"cell": {"a": 3.132, "c": 11.401}, "sites": [["Ti", "1a", 0, 0, 0], ["V", "1a", 0, 0, 0.3201], ["V", "1b", "1/3", "2/3", 0.5006], ["V", "1b", "1/3", "2/3", 0.8108], ["C", "1c", "2/3", "1/3", 0.4109], ["C", "1c", "2/3", "1/3", 0.9013], ["As", "1a", 0, 0, 0.6559], ["As", "1b", "1/3", "2/3", 0.1673]], "relaxed_in": "r²SCAN", "starting_structure": "a calculated one, made by putting other elements into a structure from the Materials Project or the Crystallography Open Database and relaxing it with the learned potential PET-OMat"}, "ground_state": {"method": "r²SCAN", "program": "our DFT code", "energy_above_hull_meV_per_atom": 0, "magnetic_order": "none"}, "run_times": {"this_property": ["Our DFT code, r²SCAN single point with Bader charges (8 atoms, 1,215 k-points): 29 s on 4 vCPUs (AMD EPYC)."]}}